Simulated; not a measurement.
{"formula": "Ba2VS4", "space_group": "P2_1/m", "property": "surface energy and band edges", "of": {"face": "(1 0 -1)", "termination": "Ba, with S at 0.34 Å beneath it as cut"}, "method": {"name": "r²SCAN+rVV10 on a slab, with HSE06 for the band edges that are marked so", "program": "dft", "known_error": "Magnets with a gap are untested, and on ten faces of other crystals ionisation energies were on average 0.8 eV too low in r²SCAN and 0.4 eV off in HSE06, and up to 1.7 and 1.1 too low."}, "notes": ["The slab was started in the crystal's magnetic order, and no other was tried at the face.", "The moments are sizes, for each element's outermost atoms, however deep those lie. Each is within a sphere whose radius is about 0.4 of its atom's shortest bond, so a change in that bond at the face changes the value by that alone.", "The cut breaks 13.0 Ba–S (3.18 to 3.60 Å) bonds per nm², for the two new faces together.", "The slab's atoms weren't shaken in DFT, so any distortion that orders the orbitals at the face may have been missed. In our tests with a U on six faces whose ions have a choice of orbitals, shaking lowered two surface energies, by 12 and 23%.", "The slab is bare and stoichiometric. A learned potential (PET-OMat) chose its cut and starting positions, from which r²SCAN+rVV10 relaxed it, with its middle held. A reconstruction may have been missed.", "The remaining notes are on the crystal's structure and ground state.", "r²SCAN+rVV10 can choose the wrong magnetic order, or give one to a crystal that really has none."], "caution": "The crystal's structure or ground state is in some doubt; see the notes after the results.", "structure": {"cell": {"a": 6.695, "b": 6.661, "c": 8.994, "beta": 109.62}, "sites": [["Ba", "2e", 0.194, 0.25, 0.4167], ["Ba", "2e", 0.2929, 0.25, 0.9631], ["V", "2e", 0.704, 0.25, 0.7858], ["S", "2e", 0.858, 0.25, 0.0465], ["S", "2e", 0.9176, 0.25, 0.6438], ["S", "4f", 0.4866, 0.5044, 0.7211]], "relaxed_in": "r²SCAN+rVV10", "starting_structure": "a calculated one from the Alexandria database", "slab": {"atoms": 84, "thickness_A": 18.4, "surface_cell": {"a": 11.37, "b": 11.4, "gamma": 71.6}}}, "values": {"surface_energy_J_per_m2": 0.41, "ionisation_energy_eV": 2.98, "electron_affinity_eV": 2.76, "ionisation_energy_hse06_eV": 3.88, "electron_affinity_hse06_eV": 2.42, "gap_at_face_eV": 0.22, "tensile_surface_stress_averaged_over_directions_N_per_m": 0.2, "outer_atoms_move_out_from_slab_middle_A": {"Ba": -0.12}, "moment_within_spheres_of_topmost_atoms_μB": {"V": 0.82}, "their_moment_within_spheres_in_the_crystal_μB": {"V": 0.85}}, "ground_state": {"method": "r²SCAN+rVV10", "program": "dft", "energy_above_hull_meV_per_atom": 17, "magnetic_order": "ferromagnetic", "kind_of_order_is_decided_in_this_method": false}, "notes_on_the_results": {"notes": ["The remaining notes are on the crystal's structure and ground state.", "The magnetic order is undecided, since an order that lay near or below parallel spins in rougher runs has no final run on this structure.", "A distortion to a lower symmetry strains the crystal by up to 0.3% and shifts atoms by up to 0.02 Å, which is averaged out in the structure that is given.", "Calculated moments can open a gap as narrow as this crystal's in one that is really a metal, as r²SCAN's do in TaSe₂, though a real gap may also be wider."]}, "run_times": {"this_property": ["The learned potential PET-OMat, first guess at the structure, which DFT may not use (28 atoms): 11 s on 4 vCPUs (AMD EPYC).", "The learned potential PET-OMat, screening and relaxations of candidate slabs, 4 runs: from 48 s (at most 96 atoms, 1 face) to 6.2 min (at most 96 atoms, 12 faces) on 16 vCPUs, summing to 11 min.", "r²SCAN+rVV10 relaxation in a fixed cell, 7 runs (spin-polarised, cell with vacuum): from 95 s (56 atoms, 8 k-points, 5 steps) to 9.9 min (56 atoms, 8 k-points, 8 steps) on 16 vCPUs, summing to 30 min.", "r²SCAN+rVV10 single point, 12 runs (spin-polarised): from 31 s (56 atoms, 3 k-points, cell with vacuum) to 11 min (84 atoms, 45 k-points, cell with vacuum) on 16 vCPUs (AMD EPYC), summing to 31 min.", "r²SCAN+rVV10 single point with band energies, 4 runs (spin-polarised): from 11 s (14 atoms, 24 k-points, bands at 1 k-point) to 5.5 min (84 atoms, 10 k-points, bands at 17 k-points, cell with vacuum) on 16 vCPUs (AMD EPYC), summing to 10 min.", "HSE06 single point with band energies (14 atoms, 24 k-points, bands at 7 k-points, spin-polarised): 80 s on 16 vCPUs (Intel Xeon).", "HSE06 single point, 3 runs (56 atoms, spin-polarised, cell with vacuum): from 9.3 min (4 k-points) to 14 min (6 k-points) on 16 vCPUs, summing to 36 min.", "Together these used 32 vCPU-hours.", "These runs were for 3 cuts of its faces together."]}}